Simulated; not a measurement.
{"formula": "C14H18Co2N2O14", "space_group": "P-1", "property": "refractive index and optical absorption", "method": {"name": "r²SCAN+U+rVV10 by independent particles, moved to HSE06's gap, without excitons, local fields, phonons or spin–orbit coupling", "program": "dft", "known_error": "We have no test on magnets, and in our tests on 54 other crystals with direct gaps over 1.2 eV, it missed the refractive index measured below the gap by 3% on average."}, "notes": ["In a magnet one shift for all transitions is crude, and those within an ion's own shell, which colour many such crystals, are missing. Local fields would lower the index and the absorption most for light polarised perpendicular to its layers. In our tests on four layered semiconductors, that index less the one within the layers was 0.2 to 0.6 too high, so a large birefringence may be half the real one, and a small one many times too small or of the wrong sign.", "The onsets share the error of HSE06's gap. In our tests on 44 magnetic insulators of 3d metals, HSE06 missed the measured gap, mostly an edge of absorption, by 0.7 eV on average, and was usually too wide.", "Coordinates of k are in the reciprocal axes of the conventional cell.", "The remaining notes are on the crystal's structure and ground state.", "In our tests on oxides, the gap in r²SCAN with a U missed measured ones by 0.5 eV on average, and was about as often too wide as too narrow.", "r²SCAN+U+rVV10 can choose the wrong magnetic order, or give one to a crystal that really has none."], "structure": {"cell": {"a": 7.206, "b": 7.978, "c": 9.253, "alpha": 97.55, "beta": 102.08, "gamma": 115.59}, "sites": [["N", "2i", 0.172, 0.0648, 0.4412], ["H", "2i", 0.0002, 0.1914, 0.7257], ["H", "2i", 0.1883, 0.0243, 0.8906], ["H", "2i", 0.2214, 0.6876, 0.5294], ["H", "2i", 0.3132, 0.3119, 0.6179], ["H", "2i", 0.3142, 0.5904, 0.4192], ["H", "2i", 0.3358, 0.4942, 0.987], ["H", "2i", 0.3807, 0.844, 0.3376], ["H", "2i", 0.4187, 0.1695, 0.9969], ["H", "2i", 0.5072, 0.9177, 0.2154], ["Co", "2i", 0.3972, 0.1773, 0.3228], ["C", "2i", -0.0002, 0.893, 0.3761], ["C", "2i", 0.0886, 0.4176, 0.0986], ["C", "2i", 0.1024, 0.5804, 0.895], ["C", "2i", 0.1728, 0.1725, 0.5651], ["C", "2i", 0.1893, 0.4978, 0.9939], ["C", "2i", 0.187, 0.3238, 0.1954], ["C", "2i", 0.2092, 0.6605, 0.7796], ["O", "2i", 0.0967, 0.6689, 0.6608], ["O", "2i", 0.1228, 0.1468, 0.1511], ["O", "2i", 0.3339, 0.1081, 0.8899], ["O", "2i", 0.3472, 0.4254, 0.3135], ["O", "2i", 0.338, 0.7142, 0.479], ["O", "2i", 0.4096, 0.7106, 0.8106], ["O", "2i", 0.3965, 0.9205, 0.262]], "relaxed_in": "r²SCAN+U+rVV10 (U = 2.3 eV on Co)", "starting_structure": "a measured one from the Crystallography Open Database"}, "values": {"refractive_index_at_long_wavelengths": 1.71, "electronic_permittivity": 2.94, "refractive_index_at_589_nm": 1.75, "refractive_index_at_589_nm_by_polarisation": {"at 29° from b": 1.67, "at 49° from a": 1.75, "at 41° from c": 1.83}, "birefringence_at_long_wavelengths": 0.14, "birefringence_at_589_nm": 0.163, "abbe_number": 26, "onset_of_direct_absorption_at_1_per_μm_eV": 3.89, "onset_above_band_gap_eV": 0.01, "onset_of_direct_absorption_at_10_per_μm_eV": 4.16, "direct_absorption_at_589_nm_per_μm": 0, "efficiency_of_an_ideal_solar_cell_0.5_μm_thick_by_direct_absorption_percent": 0.1}, "ground_state": {"method": "r²SCAN+U+rVV10", "program": "dft", "energy_above_hull_meV_per_atom": 139, "magnetic_order": "antiferromagnetic"}, "notes_on_the_results": {"notes": ["Every transition is moved up by 1.13 eV, which makes the least direct gap 3.88 eV, as in HSE06. That is also its band gap.", "The transition across r²SCAN+U+rVV10's least direct gap, at the zone-boundary point k = (0, 0.5, −0.5), is weak: its Kane energy 2|p|²/m is 0.06 eV, as a mean over polarisations. The first transition at that point whose mean Kane energy is 1 eV or more lies 1.65 eV higher.", "Some polarisation reaches 1 per μm at 3.88 eV, and at 4.71 eV all of them do, a spread of 0.82 eV. The first polarisation lies at 32° from c and the last at 54° from c, 86° apart. In between, the strongest absorption falls back to 0.02 per μm, at 4.06 eV.", "Up to 11 eV, the mean ε₂, smoothed by 0.1 eV, has 6 peaks, of which the lowest in energy and the most prominent are 0.61 at 4.2 eV, 3.1 at 5.6 eV, 2.2 at 6.4 eV and 2.0 at 7.9 eV."]}, "run_times": {"this_property": ["HSE06 single point with band energies (50 atoms, 18 k-points, bands at 6 k-points, spin-polarised): 5.2 min on 16 vCPUs (Intel Xeon).", "r²SCAN+U+rVV10 single point with independent-particle optics (50 atoms, 100 k-points, 226 bands, k·p interpolation between the k-points, spin-polarised): 7.9 min on 16 vCPUs (Intel Xeon).", "r²SCAN+U+rVV10 single point with independent-particle optics (50 atoms, 100 k-points, 1 k-point for the optics, 79 empty bands, spin-polarised): 11 min on 16 vCPUs (Intel Xeon).", "Together these used 6.5 vCPU-hours."]}}